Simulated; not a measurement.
{"title": "The residual resistivity of AuAl (space group P2_1/m) with Al on sites of Au, 6.0 for each 100 of all its sites, which is 12% of its Au sites", "composition, at.%": {"Al": 56.0, "Au": 44.0}, "the perfect crystal": "AuAl (space group P2_1/m), P2_1/m (11)", "series": ["The residual resistivity of AuAl (space group P2_1/m) with Al on sites of Au", "The residual resistivity of AuAl (space group P2_1/m) with defects, about 6 for each 100 of all the crystal's sites", "The residual resistivity of aluminides with Al on sites of the other element, about 6 for each 100 of all the crystal's sites"], "method": "The Kubo–Greenwood formula, summed by our own script on the levels and velocities of plane-wave PAW DFT in VASP 6.6.1, in r²SCAN, PBEsol and LDA, all on structures that PBEsol relaxed at 400 eV on 2×2×2 k-points. Each method has one self-consistent run on each cell, on 8 other inequivalent k-points, at 400 eV, with a Gaussian smearing of 0.1 eV and the PBE PAW datasets Al and Au. The runs have no spin, and no moments were tried. A periodic cell conducts perfectly by itself, so each one's conductivity, as a mean over directions, was summed with an added scattering rate η of 0.1 to 0.5 eV (a Lorentzian's half width), and fitted to 1/(ρ + aη) + cη. The result is the cells' mean ρ, and the extrapolation is our own. The atoms are at rest, so it leaves out phonons, as well as grain boundaries, surfaces, spin–orbit coupling and localisation beyond the cell.", "structures found by": "Three supercells of different shapes each had 100 Al and 100 Au sites. In each, 12 random Au atoms were replaced by Al. Each cell was shaken and relaxed on the learned potential PET-MAD, and PBEsol then relaxed its atoms and its cell. The disorder is frozen in, and wasn't annealed. We didn't calculate whether the crystal would hold so much, or would hold it in this form, so a real film may instead have other defects, clusters or a second phase.", "our tests": "We compared about 680 of our results with about 3 defects for each 100 sites, in PBEsol, with the dilute limit by another method and program, which they needn't match exactly. In hosts with ample carriers, about 530 defects with no spin gave a median of 0.99 times that limit, with four fifths between 0.78 and 1.22 times, and all between 0.3 and 2.5. Another 70 weak scatterers, whose limit is under 5 µΩ·cm, gave 0.8 to 2.3 times, and 34 that were run with spin 0.2 to 1.9. In semimetals and other hosts with few carriers, 46 gave 0.1 to 3.3 times. That leaves out the cases that we call unresolved and ten whose guests lay in another place, and no larger amount was compared. The functionals share these errors, so their spread is no bound on them.", "lab check": "This method narrowly passed its lab check on crystals. r²SCAN (or PBEsol, for three with moments) was off by a factor of 1.32 on average, where our limit for passing is 1.35, against the measured residual resistivities of 21 crystals with 2 to 26% of vacancies or solutes. It gave 0.6 to 1.3 times the measured value, but 3.5 times for one nitride whose perfect crystal is unstable. It put in the right order all ten pairs that differ only in amount, and whose measured values differ by over 20%. None had interstitials or exchanged atoms, and none was of NiAl, TiN, Ru, Mo, Rh or Ir.", "doubts": ["Some of these results are doubtful; see the notes after them."], "results": {"r²SCAN": {"the residual resistivity, in µΩ·cm": 32.8, "the same from each cell alone, µΩ·cm": [31.0, 31.4, 36.0], "the same from η of 0.2 to 0.6 eV, µΩ·cm": 36.5, "the same for the perfect crystal, which should give zero, µΩ·cm": 0.6, "states at the Fermi level, per eV and atom": 0.22, "the perfect crystal's states there": 0.23}, "PBEsol": {"the residual resistivity, in µΩ·cm": 30.0, "the same from each cell alone, µΩ·cm": [27.8, 29.1, 33.1], "the same from η of 0.2 to 0.6 eV, µΩ·cm": 33.7, "the same for the perfect crystal, which should give zero, µΩ·cm": 0.7, "states at the Fermi level, per eV and atom": 0.24, "the perfect crystal's states there": 0.24}, "LDA": {"the residual resistivity, in µΩ·cm": 29.7, "the same from each cell alone, µΩ·cm": [27.4, 29.1, 32.5], "the same from η of 0.2 to 0.6 eV, µΩ·cm": 33.5, "the same for the perfect crystal, which should give zero, µΩ·cm": 0.7, "states at the Fermi level, per eV and atom": 0.24, "the perfect crystal's states there": 0.24}}, "the methods' range, as % of their mean": 10, "the resistivity over the number of defects for each 100 of all the sites, µΩ·cm": {"r²SCAN": 5.5, "PBEsol": 5.0, "LDA": 5.0}, "each element's rough share of the states at the Fermi level within the atoms' spheres, in r²SCAN, %": {"Al": 31, "Au": 69}, "the relaxed cells, in PBEsol": {"density, g/cm³": 9.99, "the perfect crystal's density, g/cm³": 11.0, "swelling over the perfect crystal with as many sites, % by volume (unsure by 0.5 points or more)": -0.4, "rms move of the atoms from their sites, Å": 0.17, "shortest and typical distance from an atom of the first element to the nearest of the second, Å": {"Au–Au": [2.81, 2.89], "Au–Al": [2.48, 2.57], "Al–Al": [2.59, 2.83]}}, "the first cell": {"vectors, Å": [[-6.957, -3.359, 13.017], [-6.276, 13.358, 0.075], [-12.228, -6.677, -6.269]], "atoms, Å": [["Al", -6.84, -0.84, -0.91], ["Al", -11.82, -2.7, -5.15], ["Al", -15.97, -4.2, 8.74], ["Al", -9.44, -2.53, -1.86], ["Al", -11.35, -0.83, -2.88], ["Al", -6.73, 2.47, -1.14], ["Al", -18.69, -2.48, 7.83], ["Al", -15.8, -0.87, 8.72], ["Al", -9.43, 0.93, -1.95], ["Al", -13.4, 2.51, 5.45], ["Al", -18.36, 0.81, 1.46], ["Al", -15.54, 2.46, 2.35], ["Al", -16.22, 0.8, 4.65], ["Al", -6.72, 5.74, -1.03], ["Al", -18.75, 0.78, 7.85], ["Al", -16.06, 2.45, 8.82], ["Al", -9.48, 4.09, -1.87], ["Al", -11.4, 5.79, -2.83], ["Al", -13.42, 5.78, 5.47], ["Al", -18.27, 4.15, 1.37], ["Al", -15.54, 5.84, 2.26], ["Al", -16.15, 4.13, 4.67], ["Al", -13.68, 5.94, 11.94], ["Al", -18.81, 4.24, 7.84], ["Al", -15.98, 5.94, 8.65], ["Al", -9.46, 7.58, -2.07], ["Al", -14.07, 4.17, 9.72], ["Al", -13.42, 9.22, 5.48], ["Al", -12.04, -5.8, 1.4], ["Al", -9.33, -4.15, 2.29], ["Al", -16.29, 7.53, 4.57], ["Al", -13.79, 9.25, 12.08], ["Al", -12.48, -5.99, 7.75], ["Al", -9.62, -4.23, 8.71], ["Al", -16.34, 7.43, 11.18], ["Al", -11.98, -4.23, 10.03], ["Al", -7.11, -0.87, 5.43], ["Al", -11.91, -2.44, 1.24], ["Al", -9.33, -0.83, 2.13], ["Al", -9.88, -2.49, 4.65], ["Al", -7.47, -0.9, 11.74], ["Al", -12.44, -2.47, 7.71], ["Al", -9.56, -0.87, 8.68], ["Al", -10.09, -2.5, 10.96], ["Al", -7.13, 2.48, 5.38], ["Al", -12.09, 0.79, 1.38], ["Al", -9.29, 2.49, 2.26], ["Al", -9.94, 0.76, 4.49], ["Al", -19.73, -4.23, 5.61], ["Al", -12.44, 0.87, 7.87], ["Al", -9.63, 2.49, 8.63], ["Al", -10.29, 0.78, 10.95], ["Al", -7.11, 5.83, 5.33], ["Al", -12.06, 4.19, 1.34], ["Al", -9.4, 5.72, 2.21], ["Al", -9.97, 4.13, 4.54], ["Al", -19.67, -0.83, 5.55], ["Al", -12.28, 4.13, 7.67], ["Al", -9.59, 5.81, 8.59], ["Al", -10.2, 4.15, 11.0], ["Al", -19.29, 2.35, -0.91], ["Al", -12.07, 7.53, 1.42], ["Al", -9.44, 9.3, 2.29], ["Al", -9.91, 7.53, 4.49], ["Al", -8.31, 7.51, 0.38], ["Al", -19.7, 2.51, 5.53], ["Al", -12.48, 7.4, 7.7], ["Al", -21.82, 2.43, 2.34], ["Al", -22.33, 0.63, 4.64], ["Al", -23.34, 2.51, 6.36], ["Al", -11.99, 9.06, 9.98], ["Al", -19.27, 5.86, -0.72], ["Al", -5.74, -2.51, 1.26], ["Al", -3.2, -0.95, 2.16], ["Al", -9.94, 10.85, 4.58], ["Al", -7.48, 10.92, 3.24], ["Al", -19.71, 5.8, 5.42], ["Al", -6.09, -2.42, 7.7], ["Al", -15.43, -7.46, 2.21], ["Al", -22.3, 4.14, 4.45], ["Al", -17.09, -7.54, 6.31], ["Al", -13.0, -4.03, -0.97], ["Al", -5.81, 0.82, 1.33], ["Al", -3.09, 2.68, 2.27], ["Al", -3.67, 0.83, 4.39], ["Al", -2.09, 0.94, 0.49], ["Al", -13.51, -5.92, -3.16], ["Al", -13.4, -4.31, 5.56], ["Al", -6.15, 0.85, 7.76], ["Al", -15.69, -4.18, 2.26], ["Al", -16.09, -5.7, 4.55], ["Al", -13.18, -0.81, -0.85], ["Al", -5.78, 4.14, 1.27], ["Al", -15.24, -0.84, -4.22], ["Al", -15.82, -2.47, -1.72], ["Al", -13.4, -0.74, 5.57], ["Al", -18.38, -2.49, 1.41], ["Al", -15.68, -0.78, 2.24], ["Al", -16.2, -2.53, 4.62], ["Al", -13.79, -2.49, 3.28], ["Al", -13.0, 2.51, -1.06], ["Al", -5.7, 7.49, 1.25], ["Al", -15.19, 2.51, -4.13], ["Al", -15.83, 0.85, -1.89], ["Al", -13.16, 5.84, -0.79], ["Al", -17.89, 4.24, -5.05], ["Al", -15.28, 5.89, -4.14], ["Al", -15.85, 4.16, -1.8], ["Al", -12.98, 9.22, -1.03], ["Al", -11.63, -5.81, -5.13], ["Al", -8.86, -4.18, -4.14], ["Al", -15.81, 7.53, -1.84], ["Au", -10.61, -0.73, -0.25], ["Au", -14.95, -6.0, 6.87], ["Au", -7.2, -2.36, -3.19], ["Au", -10.63, 2.47, 0.0], ["Au", -14.87, -2.56, 6.8], ["Au", -11.2, 2.53, -3.05], ["Au", -14.14, -2.66, 9.77], ["Au", -17.31, 2.53, 6.58], ["Au", -14.5, 0.94, 0.41], ["Au", -17.81, 2.5, 3.57], ["Au", -13.93, 0.69, 3.4], ["Au", -10.57, 5.93, -0.19], ["Au", -14.88, 0.92, 6.89], ["Au", -14.21, 0.88, 9.83], ["Au", -17.27, 5.79, 6.4], ["Au", -14.52, 4.06, 0.45], ["Au", -17.83, 5.8, 3.48], ["Au", -13.91, 4.17, 3.39], ["Au", -10.52, 9.08, -0.05], ["Au", -14.82, 4.13, 7.06], ["Au", -18.16, 5.91, 10.02], ["Au", -10.99, -4.24, 6.53], ["Au", -14.47, 7.65, 0.43], ["Au", -11.62, -4.01, 3.54], ["Au", -13.96, 7.5, 3.41], ["Au", -4.27, -0.75, -0.27], ["Au", -14.89, 7.49, 6.77], ["Au", -14.15, 7.49, 9.79], ["Au", -10.97, -0.77, 6.45], ["Au", -8.2, -2.59, 0.4], ["Au", -11.61, -0.97, 3.46], ["Au", -7.68, -2.47, 3.31], ["Au", -4.32, 2.39, -0.1], ["Au", -8.58, -2.53, 6.87], ["Au", -11.88, -0.97, 9.88], ["Au", -7.79, -2.65, 9.76], ["Au", -10.94, 2.39, 6.37], ["Au", -8.21, 0.92, 0.35], ["Au", -11.61, 2.46, 3.42], ["Au", -7.66, 0.8, 3.31], ["Au", -4.28, 5.8, -0.18], ["Au", -8.55, 0.81, 6.76], ["Au", -11.93, 2.58, 9.91], ["Au", -7.96, 0.84, 9.75], ["Au", -10.94, 5.88, 6.35], ["Au", -8.21, 4.13, 0.36], ["Au", -11.61, 5.83, 3.44], ["Au", -7.66, 4.22, 3.3], ["Au", -11.28, 5.83, 12.88], ["Au", -8.58, 4.15, 6.74], ["Au", -11.91, 5.75, 9.87], ["Au", -20.2, -2.54, 3.45], ["Au", -11.0, 9.14, 6.48], ["Au", -11.65, 9.19, 3.52], ["Au", -7.72, 7.54, 3.02], ["Au", -8.56, 7.47, 6.72], ["Au", -20.13, 0.81, 3.42], ["Au", -4.63, -0.76, 6.35], ["Au", -8.17, 10.86, 0.51], ["Au", -5.37, -0.86, 3.41], ["Au", -20.74, 4.08, 0.4], ["Au", -17.73, -7.5, 3.65], ["Au", -20.1, 4.14, 3.31], ["Au", -16.93, -4.19, 0.03], ["Au", -5.35, 2.57, 3.41], ["Au", -17.32, -4.32, 6.57], ["Au", -14.46, -5.72, 0.3], ["Au", -17.89, -4.16, 3.59], ["Au", -13.87, -5.71, 3.31], ["Au", -16.9, -0.79, -0.01], ["Au", -14.21, -2.67, -6.07], ["Au", -5.29, 5.84, 3.34], ["Au", -13.51, -2.38, -3.04], ["Au", -17.22, -0.84, 6.52], ["Au", -14.47, -2.54, 0.62], ["Au", -17.87, -0.9, 3.56], ["Au", -16.9, 2.43, 0.05], ["Au", -21.13, -2.49, 6.98], ["Au", -17.59, 2.57, -2.93], ["Au", -13.49, 0.74, -3.12], ["Au", -16.82, 5.9, 0.03], ["Au", -21.2, 0.88, 6.97], ["Au", -17.61, 5.87, -2.91], ["Au", -13.54, 4.27, -3.08], ["Au", -10.6, -4.21, -0.05], ["Au", -21.3, 4.19, 6.88], ["Au", -11.24, -4.14, -3.02], ["Au", -13.47, 7.41, -3.06]]}, "notes_on_the_results": {"doubts": ["Even with no defects, the shaken crystal's atoms ended 0.04 Å (rms) from the sites that another functional gave, so the host is unstable, or its structure depends on the functional. Its own distortion is in these values and in the perfect crystal's.", "A cell changed its shape by 5%, which a film's surroundings might not allow."]}, "run_times": ["relaxations with the learned potential PET-MAD, and not DFT, 4 runs (200 atoms): 38 to 67 s each on 4 vCPUs (AMD EPYC).", "PBEsol relaxation, in VASP, 4 runs (200 atoms): 2,422 to 2,851 s each on 32 vCPUs (AMD EPYC, Intel Xeon).", "r²SCAN single point with optical matrix elements, in VASP, 6 runs (200 atoms): 1,342 to 2,820 s each on 32 vCPUs (AMD EPYC, Intel Xeon).", "PBEsol single point with optical matrix elements, in VASP, 6 runs (200 atoms): 1,072 to 1,933 s each on 32 vCPUs (AMD EPYC, Intel Xeon).", "LDA single point with optical matrix elements, in VASP, 6 runs (200 atoms): 1,347 to 1,805 s each on 32 vCPUs (AMD EPYC, Intel Xeon)."]}